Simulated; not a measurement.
{"formula": "Ba2PdScO6", "space_group": "Fm-3m", "property": "magnetic ground state among collinear orders", "method": {"name": "r²SCAN", "program": "dft", "known_error": "On oxides and halides that come out as metals without a U in our tests, it told rightly whether a magnet has a net moment or is an antiferromagnet in 25 of 44, and gave moments to 32 of 38 that have no magnetic order. Its competing phases and elements may have used any of our builds. Put on one zero, their energies agreed within 0.13 meV per atom in nine of ten, but about one magnetic run in fifty ended in another state."}, "notes": ["The moments are spins alone, and a site's is that within a sphere whose radius is about 0.4 of its atom's shortest bond.", "Without a U, r²SCAN can turn an insulating oxide or halide with moments into a metal.", "r²SCAN can give a metal moments that are too large, or that the real one lacks, and can choose the wrong order."], "caution": "Some of these results are doubtful; see the notes after them.", "values": {"magnetic_order": "ferromagnetic", "kind_of_order_is_decided_in_this_method": true, "net_moment_μB_per_formula_unit": 1.0, "magnetisation_T": 0.086, "site_moments_μB": {"Pd": 0.28, "O": 0.11}, "spin_polarisation_at_fermi_level_percent": -98, "whole_band_gap_of_the_insulating_spin_eV": 1.95, "list_of_orders": [{"order": "parallel spins", "energy_meV_per_magnetic_atom": 0}, {"order": "spins opposed in 1/4 of the Pd–Pd pairs at 5.76 Å", "energy_meV_per_magnetic_atom": 18.7}, {"order": "spins opposed in half of the Pd–Pd pairs at 5.76 Å", "energy_meV_per_magnetic_atom": 34}, {"order": "no moments", "energy_meV_per_magnetic_atom": 42}]}, "structure": {"cell": {"a": 8.144}, "sites": [["Ba", "8c", 0.25, 0.25, 0.25], ["Pd", "4a", 0, 0, 0], ["Sc", "4b", 0.5, 0.5, 0.5], ["O", "24e", 0.2438, 0, 0]], "relaxed_in": "r²SCAN", "starting_structure": "a calculated one from the Alexandria database"}, "ground_state": {"method": "r²SCAN", "program": "dft", "energy_above_hull_meV_per_atom": 8}, "notes_on_the_results": {"notes": ["By their coarse meshes of k-points, the list's energies can be several meV off.", "The polarisation is averaged over about 0.1 eV, and is negative since it favours the minority spin.", "This is the lowest state found from nine collinear starts. The list's distances and energies, per Pd, are from rougher runs with fewer k-points, on the structure relaxed from parallel spins. With the full k-points, and relaxed only where that promised a gain, the best other state of short period (spins opposed in half of the pairs at 5.76 Å) lies 34 meV per Pd higher. An order that turns over less often, as with two layers up and two down, or unevenly, as with one spin in four, lies closer to parallel spins, at +18.0 meV per Pd with the full k-points, but isn't counted as the best other state.", "The Pd ions lie on a symmetry axis and, by a rough count from the net moment, may have their d level partly filled. Uniform strains that split it led to no clearly lower state, but no run started from a Jahn–Teller distortion that alternates from ion to ion. So r²SCAN could have missed a gap that needs such a distortion, or an order of the orbitals or charges.", "It is a half-metal, with its gap in the majority spin."]}}